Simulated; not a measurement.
{"formula": "CoNiZn2", "space_group": "Cmmm", "property": "Bader charges", "method": {"name": "r²SCAN, with Bader's analysis of the density", "program": "our DFT code", "known_error": "In our tests on over 100 crystals, our DFT code's and VASP's mean charges of an element differed by 0.01 e in the median, and by about 0.3 e at most, in perchlorates, where our DFT code's match a calculation with all the electrons."}, "notes": ["A Bader charge is not an oxidation state: in a salt it's usually smaller, and in an alloy it also counts how the atoms share the space.", "Our own script averages the atoms' charges, and gives any maximum of the density on a bond between two like atoms of a non-metal or metalloid to those atoms.", "Electrons between the atoms, as in an electride, count as an atom's unless the density has a maximum there.", "The remaining notes are on the crystal's structure and ground state.", "r²SCAN puts the magnetic metals Cr, Fe and Co too low in energy beside many of their compounds, so one that has been made can seem unstable, most of all where that element is among its competing phases.", "r²SCAN can give a metal moments that are too large, or that the real one lacks, and can choose the wrong order."], "structure": {"cell": {"a": 5.248, "b": 7.004, "c": 2.559}, "sites": [["Co", "2a", 0, 0, 0], ["Ni", "2b", 0.5, 0, 0], ["Zn", "4f", 0.25, 0.25, 0.5]], "relaxed_in": "r²SCAN", "starting_structure": "a calculated one from the Alexandria database"}, "values": {"mean_charges_e": {"Co": -0.09, "Ni": -0.21, "Zn": 0.15}, "mean_basin_volumes_Å3": {"Co": 12.1, "Ni": 12.0, "Zn": 11.5}}, "ground_state": {"method": "r²SCAN", "program": "our DFT code", "energy_above_hull_meV_per_atom": 76, "magnetic_order": "ferromagnetic"}, "notes_on_the_results": {"notes": ["The remaining notes are on the crystal's structure and ground state.", "Another structure of this formula, one built by analogy with a form of NiRhZn₂, in space group Fm-3m, lies 6 meV per atom below the crystal."]}, "run_times": {"this_property": ["Our DFT code, r²SCAN single point with Bader charges (4 atoms, 5,120 k-points, spin-polarised): 70 s on 16 vCPUs (Intel Xeon)."]}}